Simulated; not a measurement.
{"formula": "W2Te3Se", "space_group": "P-6m2", "property": "refractive index and optical absorption", "method": {"name": "r²SCAN with spin–orbit coupling, by independent particles, with the shift that would give HSE06's gap without the coupling, and without excitons, local fields or phonons", "program": "dft"}, "notes": ["Optical spectrum by independent particles, in the DFT code with r²SCAN and spin–orbit coupling, on the structure that r²SCAN+rVV10 relaxed, without excitons, local fields or phonons. Each transition is smeared by 0.1 eV, which limits how well an onset is placed.", "The remaining notes are on the crystal's structure and ground state.", "The ground state's two gaps alone don't show whether spin–orbit coupling has inverted the bands.", "With spin–orbit coupling a gap in r²SCAN+rVV10 is usually too narrow, unless the bands are inverted, so it needn't be nearer the real one than the gap without."], "caution": "Some of these results are doubtful; see the notes after them.", "values": {"refractive_index_at_589_nm": null, "onset_of_direct_absorption_at_1_per_μm_eV": null}, "structure": {"cell": {"a": 3.473, "c": 27.937}, "sites": [["W", "1a", 0, 0, 0], ["W", "1b", 0, 0, 0.5], ["W", "2h", "1/3", "2/3", 0.2433], ["Te", "2g", 0, 0, 0.1779], ["Te", "2g", 0, 0, 0.3086], ["Te", "2h", "1/3", "2/3", 0.4347], ["Se", "2h", "1/3", "2/3", 0.0576]], "relaxed_in": "r²SCAN+rVV10", "starting_structure": "a calculated one from the Alexandria database"}, "ground_state": {"method": "r²SCAN+rVV10", "program": "dft", "energy_above_hull_meV_per_atom": 49, "magnetic_order": "none"}, "notes_on_the_results": {"notes": ["Since the unshifted direct gap with the coupling is so narrow, none of the figures in these notes is given as a value.", "Every transition is moved up by 0.24 eV, which without the coupling would make the least direct gap 0.57 eV, as in HSE06. The coupling narrows r²SCAN's least direct gap by 0.20 eV, to 0.12 eV, which the shift makes 0.37 eV. It narrows r²SCAN's band gap by 0.20 eV, and the same change turns the 0.57 eV in HSE06 into 0.37 eV.", "Averaged over polarisations, absorption reaches 1 per μm (10⁴ cm⁻¹) at 1.17 eV, which is 0.80 eV above the band gap of 0.37 eV, and 10 per μm at 1.64 eV. At 589 nm (2.10 eV) it is 22 per μm. Direct absorption that is under 1 per μm, but can still matter in a thick piece, begins at the least direct gap of 0.37 eV.", "Some polarisation reaches 1 per μm at 1.14 eV, and at 1.58 eV all of them do, a spread of 0.44 eV. By axis, it is first reached at 1.14 eV across c and 1.58 eV along c.", "Up to 7 eV, the mean ε₂, smoothed by 0.1 eV, has peaks of 15 at 2.8 eV and 15 at 4.6 eV.", "With the ions held, the mean permittivity is 14.34 in the static limit, for a long-wave index of 3.79 and a birefringence of 0.787. At 589 nm the mean refractive index is 4.16 (4.39 across c and 3.73 along c), with a birefringence of 0.655. That photon's energy lies above the direct gap, so the index there is the real part of a complex one, and can change fast with the wavelength. The mean index rises by 0.0535 from 656 to 486 nm, for an Abbe number of 59.0, which doesn't count, since the crystal absorbs at or near those wavelengths.", "Sunlight (AM1.5G) offers 67.3 mA/cm² above the band gap of 0.37 eV, of which a film 500 nm thick on a mirror, with no reflection at its front, absorbs 42.8. With only the radiative loss of a perfect absorber with that gap, the film's efficiency would be 4.7%.", "Without the coupling, by the same functional and shift, absorption would reach 1 per μm at 1.39 eV, which is 0.82 eV above its band gap of 0.57 eV; the spread between polarisations would be 0.45 eV; at 589 nm the absorption would be 23 per μm and the index 4.37; the film's efficiency would be 9.3%.", "Local fields would lower the index and the absorption most for light polarised perpendicular to its layers. The shift exceeds the unshifted direct gap with the coupling, so the strength of the absorption near the edge is uncertain. The coupling could be strong enough here to have inverted the bands, which this crystal's symmetry wouldn't show. If it has, this isn't an ordinary insulator's spectrum. With the coupling the unshifted direct gap is under 0.15 eV. In this sum one k-point at so narrow a gap stands for its whole cell of the mesh, or is missed, so the absorption near the edge and the permittivity can be out several times over.", "The remaining notes are on the crystal's structure and ground state.", "Another structure of this formula, one from OQMD in space group Pm, lies 32 meV per atom below the crystal.", "In r²SCAN+rVV10, a gap as narrow as this crystal's is often half the real one, or less."], "on_the_method": {"known_error": "Our tests don't cover a spectrum that fails its checks."}}, "run_times": {"this_property": ["r²SCAN single point, 2 runs (12 atoms): 10 s (49 k-points) and 32 s (242 k-points) on 4 vCPUs (AMD EPYC).", "r²SCAN single point with band energies (12 atoms, 162 k-points, bands at 62 k-points): 17 s on 16 vCPUs (AMD EPYC).", "r²SCAN single point with band energies (12 atoms, 162 k-points, bands at 4 k-points): 16 s on 4 vCPUs (AMD EPYC).", "HSE06 single point with band energies (12 atoms, 64 k-points, bands at 4 k-points): 49 s on 16 vCPUs (AMD EPYC).", "HSE06 single point (12 atoms, 64 k-points): 28 s on 16 vCPUs (AMD EPYC).", "r²SCAN+SOC single point with band energies (12 atoms, 64 k-points, with a search for the band edges over many further k-points): 14 s on 16 vCPUs (AMD EPYC).", "r²SCAN+SOC ground state and band symmetries (12 atoms, 128 k-points): 1.8 min on 16 vCPUs (AMD EPYC).", "r²SCAN+SOC single point with independent-particle optics (12 atoms, 162 k-points, 10,368-point k-mesh for the optics, 332 bands): 26 min on 16 vCPUs (AMD EPYC).", "r²SCAN single point with independent-particle optics (12 atoms, 162 k-points, 10,368-point k-mesh for the optics, 166 bands): 3.3 min on 16 vCPUs (AMD EPYC).", "r²SCAN single point with independent-particle optics (12 atoms, 200 k-points, 166 bands, k·p interpolation between the k-points): 89 s on 4 vCPUs (AMD EPYC).", "Together these used 9.0 vCPU-hours."]}}